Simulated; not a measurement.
{"formula": "C8H16O5Sn", "space_group": "C2/c", "property": "effective masses", "method": {"name": "r²SCAN+rVV10 without spin–orbit coupling or phonons, as the bare bands' conductivity masses, averaged over each edge's carriers at 300 K", "program": "The DFT code and BoltzTraP2 26.3.1"}, "notes": ["A carrier's mass is the harmonic mean over directions.", "The distance to the next band is the least at one k-point, among the states within 0.1 eV of the edge.", "A density-of-states mass gives the effective density of states at 300 K, and can lie under the conductivity mass where a band isn't parabolic.", "Values are capped at 50 mₑ. A heavier mass is only rough, and the interpolation's noise can make it far too light.", "Coordinates of k are in the reciprocal axes of the conventional cell.", "The remaining notes are on the crystal's structure and ground state.", "The gap in r²SCAN+rVV10 is typically 20 to 30% too narrow, by our tests."], "caution": "Some of these results are doubtful; see the notes after them.", "structure": {"cell": {"a": 16.526, "b": 6.35, "c": 11.549, "beta": 117.95}, "sites": [["Sn", "4e", 0, 0.1397, 0.25], ["H", "8f", 0.0036, 0.416, 0.8198], ["H", "8f", 0.1654, 0.1173, 0.4524], ["H", "8f", 0.1596, 0.2053, 0.8176], ["H", "8f", 0.1693, 0.2784, 0.331], ["H", "8f", 0.1734, 0.0411, 0.7067], ["H", "8f", 0.1771, 0.3041, 0.1316], ["H", "8f", 0.1741, 0.4199, 0.6166], ["H", "8f", 0.1883, 0.4228, 0.0017], ["C", "8f", 0.0029, 0.1175, 0.9844], ["C", "8f", 0.1463, 0.1256, 0.3481], ["C", "8f", 0.1894, 0.0553, 0.81], ["C", "8f", 0.2069, 0.4375, 0.1055], ["O", "4e", 0, 0.4908, 0.25], ["O", "8f", 0.0015, 0.2516, 0.0626], ["O", "8f", 0.0086, 0.1563, 0.8818]], "relaxed_in": "r²SCAN+rVV10", "starting_structure": "a measured one from the Crystallography Open Database"}, "values": {"electron_mass_mₑ": 40, "electron_masses_by_direction_mₑ": {"along b": 16, "at 3° from c": "over 50", "at 3° from the normal to the bc plane": "over 50"}, "electron_density_of_states_mass_mₑ": 16, "effective_density_of_conduction_states_at_300_K_per_cm3": 1.6e+21, "conduction_bottom_at": "Γ", "distance_to_the_next_conduction_band_eV": 0.0, "hole_mass_mₑ": 2.8, "hole_masses_by_direction_mₑ": {"along b": 1.1, "at 17° from c": 9.3, "at 17° from the normal to the bc plane": 9.7}, "hole_density_of_states_mass_mₑ": 5.4, "effective_density_of_valence_states_at_300_K_per_cm3": 3.2e+20, "valence_top_at": "near k = (0, 0.44, 0)", "distance_to_the_next_valence_band_eV": 0.0}, "ground_state": {"method": "r²SCAN+rVV10", "program": "dft", "energy_above_hull_meV_per_atom": 119, "magnetic_order": "none"}, "notes_on_the_results": {"notes": ["Electrons, whose edge lies at Γ: 15.9 mₑ along b, 120 at 3° from c and 240 at 3° from the normal to the bc plane, with a harmonic mean of 39.7. Their density-of-states mass, with all bands and valleys, is 15.7 mₑ. At the edge's own wavevector, the next band lies 0.04 eV higher. Among the states within 0.1 eV of the edge, that vertical distance falls to zero."], "on_the_method": {"known_error": "We have no test on bands as narrow as its electrons', whose masses depend strongly on the functional, and whose real carriers often hop as small polarons, while in our tests the holes' masses of nine semiconductors were 13% off HSE06's."}}, "run_times": {"this_property": ["r²SCAN+rVV10 single point with band energies, 5 runs (60 atoms, 24 k-points): from 17 s (bands at 35 k-points) to 51 s (bands at 320 k-points) on 16 vCPUs (AMD EPYC), summing to 3.2 min.", "BoltzTraP2, band interpolation and Boltzmann transport (60 atoms, 5 bands, 475 irreducible k-points): 4 s on 4 vCPUs (Intel Xeon).", "Together these used 51 vCPU-minutes."]}}